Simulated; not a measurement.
{"formula": "CdSbS2Cl", "space_group": "Pnma", "property": "lattice thermal conductivity", "of": {"temperature_K": 300}, "method": {"name": "the phonons' Boltzmann equation with three-phonon, four-phonon and isotope scattering, and wave-like tunnelling between branches, on forces from r²SCAN", "program": "The DFT code, phono3py 4.13 and FourPhonon 1.3, with our own scripts for the force constants", "known_error": "In our test of r²SCAN near 300 K on 7 crystals with such strongly damped phonons, it was typically a factor of 1.4 from the measured value, and mostly too low."}, "notes": ["The conductivity is a mean over directions, for the perfect lattice as it is at 0 K, whether or not that survives to this temperature.", "The force constants were fitted to the forces in 70 randomly displaced supercells, with Born charges found by perturbation theory with r²SCAN.", "The strongest bonds set the cubic forces' share, which says little of a loosely held atom.", "The carriers' medians are weighted by the heat that each mode carries, and that of the free path needn't be the product of the other two. These medians follow whichever modes still carry the heat, so more scattering can raise them.", "The carriers' speed along a direction is only its part that way, and the figures that name no direction are of the mean.", "Branches are counted from the lowest at each wavevector.", "The phonons' mesh has 325 wavevectors, and a listed mode's share of the heat is that of all its equivalent wavevectors together. The modes nearest Γ also stand for the longer waves that the mesh misses, so their shares, and those of the lowest frequencies, depend on the mesh. The four-phonon rates are sampled at random, so the lifetime and share of a mode that is scattered mostly that way can be far off.", "Tunnelling between branches is in the conductivity, and is left out of the shares of the heat and of the medians.", "An element's sites are numbered in the order in which the structure lists them.", "Wavevectors q are in the reciprocal axes of the conventional cell.", "The values leave out spin–orbit coupling.", "The remaining notes are on the crystal's structure and ground state.", "The gap in r²SCAN is typically 20 to 30% too narrow, by our tests."], "caution": "Some of these results are doubtful; see the notes after them.", "structure": {"cell": {"a": 9.689, "b": 3.923, "c": 12.589}, "sites": [["Cd", "4c", -0.0029, 0.25, 0.2321], ["Sb", "4c", 0.316, 0.25, 0.9654], ["S", "4c", 0.0516, 0.25, 0.6104], ["S", "4c", 0.2392, 0.25, 0.3324], ["Cl", "4c", 0.431, 0.25, 0.6084]], "relaxed_in": "r²SCAN", "starting_structure": "a measured one from the Crystallography Open Database"}, "values": {"conductivity_W_per_m_K": 0.93, "conductivity_by_axis_W_per_m_K": {"a": 0.64, "b": 1.4, "c": 0.68}, "isotopically_pure_conductivity_W_per_m_K": 0.93, "conductivity_in_100_nm_grains_W_per_m_K": 0.82, "conductivity_by_axis_within_one_100_nm_grain_W_per_m_K": {"a": 0.54, "b": 1.3, "c": 0.59}, "frequency_below_which_heat_is_carried_in_100_nm_grains_cm-1": {"50%": 39, "90%": 154}, "percent_of_heat_by_the_lowest_three_branches_in_100_nm_grains": 44, "lattice_thermal_diffusivity_mm2_per_s": 0.57, "isochoric_heat_capacity_MJ_per_m3_K": 1.63, "heat_carriers": {"median_free_path_nm": 9.4, "median_speed_km_per_s": 1.8, "median_lifetime_ps": 4.7, "percent_of_heat_capacity_that_carries_half_the_heat": 1.0}, "heat_carriers_along_the_best_direction": {"median_speed_km_per_s": 1.5, "median_lifetime_ps": 2.8, "percent_of_heat_capacity_that_carries_half_the_heat": 1.6}, "heat_carriers_along_the_worst_direction": {"median_speed_km_per_s": 1.4, "median_lifetime_ps": 10, "percent_of_heat_capacity_that_carries_half_the_heat": 0.11}, "frequency_below_which_heat_is_carried_cm-1": {"50%": 34, "90%": 142}, "percent_of_heat_by_frequency_cm-1": {"0 to 20": 26, "20 to 40": 33, "40 to 60": 13, "60 to 80": 11, "80 to 100": 3, "100 to 120": 2, "120 to 140": 2, "140 to 160": 3, "160 to 180": 1, "180 to 200": 2, "over 200": 5}, "percent_of_heat_by_branch": {"1": 23, "2": 18, "3": 11, "4": 3, "5": 5, "6": 3, "7 to 60": 37}, "modes_that_carry_the_most_heat": [{"branch": 1, "at": "q = (0, 1/13, 0)", "equivalent_wavevectors": 2, "frequency_cm-1": 14, "speed_km_per_s": 2.2, "lifetime_ps": 44, "percent_of_heat": 3.5}, {"branch": 2, "at": "q = (0, 1/13, 1/5)", "equivalent_wavevectors": 4, "frequency_cm-1": 17, "speed_km_per_s": 2.0, "lifetime_ps": 28, "percent_of_heat": 3.0}, {"branch": 2, "at": "q = (1/5, 0, 0)", "equivalent_wavevectors": 2, "frequency_cm-1": 13, "speed_km_per_s": 1.8, "lifetime_ps": 50, "percent_of_heat": 2.8}, {"branch": 1, "at": "q = (1/5, 0, 0)", "equivalent_wavevectors": 2, "frequency_cm-1": 13, "speed_km_per_s": 1.9, "lifetime_ps": 45, "percent_of_heat": 2.7}, {"branch": 3, "at": "q = (0, 0, 1/5)", "equivalent_wavevectors": 2, "frequency_cm-1": 17, "speed_km_per_s": 3.1, "lifetime_ps": 20, "percent_of_heat": 2.4}, {"branch": 1, "at": "q = (1/5, 0, 1/5)", "equivalent_wavevectors": 4, "frequency_cm-1": 14, "speed_km_per_s": 1.6, "lifetime_ps": 30, "percent_of_heat": 2.1}, {"branch": 1, "at": "q = (0, 1/13, 1/5)", "equivalent_wavevectors": 4, "frequency_cm-1": 16, "speed_km_per_s": 1.8, "lifetime_ps": 24, "percent_of_heat": 2.1}, {"branch": 1, "at": "q = (0, 0, 1/5)", "equivalent_wavevectors": 2, "frequency_cm-1": 10, "speed_km_per_s": 2.0, "lifetime_ps": 44, "percent_of_heat": 2.1}], "heat_capacity_weighted_anharmonic_linewidth_percent_of_frequency": 7.6, "cubic_forces_at_classical_thermal_displacements_percent_of_harmonic": 19, "four_phonon_percent_of_heat_carrying_phonons_scattering": 17, "tunnelling_percent_of_conductivity": 31}, "ground_state": {"method": "r²SCAN", "program": "dft", "energy_above_hull_meV_per_atom": 0, "magnetic_order": "none"}, "notes_on_the_results": {"notes": ["The conductivity would be 17% higher without four-phonon scattering, and 1% lower in the relaxation-time approximation.", "Our own correction for the longest sound waves, which phono3py's mesh samples poorly, gives 10% of the conductivity.", "The grains' walls are taken to scatter every phonon. The conductivity in grains includes 0.28 W/(m K) of tunnelling, which was calculated again with the walls' scattering added to the modes' widths. The values by axis within one grain include tunnelling.", "Tunnelling isn't calculated again for the mean values without four-phonon scattering and with one isotope of each element, but is held at 0.28 W/(m K).", "By the fitted force constants, the lowest optical mode at Γ is 27 cm⁻¹, moving the atoms mostly along b, with 94% of its kinetic energy on Sb; and the lowest mode of the waves that double the cell, at q = (0, 0, 1/2), is 26 cm⁻¹, moving the atoms mostly along a, with 36% of its kinetic energy on Cd, 35% on Sb, 19% on S (11% on S2) and 11% on Cl. Under 40 cm⁻¹ the fit can be off by tens of cm⁻¹, and can hide a weak instability. A mode can be low because its atoms are heavy, so these shares needn't show which atom is held most loosely.", "At 300 K its phonons are strongly damped. Heat then also shifts their frequencies, which is left out, and can change the value by a third or more.", "The fitted force constants give no imaginary phonon.", "Its harmonic spectrum, by frozen waves, leaves it unsettled whether any mode is imaginary."]}, "run_times": {"this_property": ["Drawing of randomly displaced supercells: 2 s on 4 vCPUs (AMD EPYC).", "r²SCAN single point, 74 runs: from 13 s (60 atoms, 2×2×2 k-mesh) to 72 s (100 atoms, 12 k-points) on 16 vCPUs (AMD EPYC), summing to 34 min.", "r²SCAN DFPT permittivity and Born charges with their ground state (20 atoms, 40 k-points, further k-points of its own for the field's response): 80 s on 16 vCPUs (AMD EPYC).", "phono3py and FourPhonon, phonon Boltzmann transport with three-phonon scattering and randomly sampled four-phonon processes, after a fit of force constants to given forces (20 atoms, 325 three-phonon q-points): 3.6 min on 16 vCPUs (AMD EPYC).", "Together these used 10 vCPU-hours."]}}